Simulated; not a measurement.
{"property": "adsorption energy", "adsorbate": "EtCOOH", "adsorbate_name": "propionic acid", "adsorbate_formula": "C3H6O2", "surface": "bare C54-TiSi₂(001)", "series": ["Adsorption of the carboxylic acids, RCOOH, on bare C54-TiSi₂(001), changing the group R", "Adsorption of ethyl compounds, EtX, on bare C54-TiSi₂(001), changing the head group X", "Adsorption of EtCOOH on bare silicides and aluminides, changing the compound"], "definition": "The energy of the slab with one adsorbate, less those of the relaxed clean slab and the free adsorbate, so that a negative one means binding. It has no zero-point, thermal or spin–orbit term.", "method": "Plane-wave PAW DFT, with a dipole correction and Gaussian smearing of 0.2 eV, extrapolated to none. r²SCAN+rVV10 relaxed the slabs at a cutoff of 570 eV with a shifted 2×2 mesh, and their energies are single points with a Γ-centred 3×3 mesh. rev-vdW-DF2, vdW-DF2 and optB88-vdW each relaxed the lowest structure and its references again, with no search of its own (so a looser form may be lower in it) and with the slab scaled to its own lattice, at 510 eV (570 for vdW-DF2 and optB88-vdW). The free adsorbate is in a box, at Γ with 0.01 eV of smearing, relaxed from a conformer that the learned potential OrbMol chose. The DFT code's cutoffs are the middle of a smooth edge, and its single points have its search for lower electronic states. The slab's runs have no spin.", "slab": "The slab was cut from the bulk crystal, with 4 atomic layers. The lowest 2 are held at the bulk's places. Its cell has 32 Ti and 64 Si, and one adsorbate on one side, which is 0.64 per nm².", "search": "The learned potential PET-MAD with D3 and another learned potential proposed poses from 240 starts and 48 further moves. DFT took a few steps in 10 trials, and went on to relax 2. The search was for the whole molecule, and didn't look for its reactions, whose products may lie much lower. Starts were put in contact, so a barrier may lie between the gas and a structure here.", "known_errors": "This sort of face wasn't checked against measurements. On others r²SCAN+rVV10 mostly bound small adsorbates too strongly, with mean errors of 23% for atoms, radicals and CO on bare metals, 31% for other molecules there and 41% on bare conducting compounds. Against the RPA on its own structures, on Cu, Ru, Mo and TiN, r²SCAN+rVV10 bound molecules more strongly by 0.42 eV on average (44%, in 38 cases), and atoms and radicals by 0.45 eV (12%, in 17). rev-vdW-DF2 did so by 21% and 13%. In 70 random cases, two searches that were at least as thorough as this one differed by over 0.05 eV in five (by up to 1.2 eV, or about 50%), and in a sixth only one of them found a minimum with the molecule whole. So a lower structure is missed in a few per cent or more. In 25 cases, 1.3 to 2 times the area moved the energy by 0.02 eV on average (1%), and 0.19 at most. On ten metallic faces two more held layers moved CO's and O's energies by 0.06 eV on average (2%), and by 0.13 at most.", "notes": ["This four-layer slab takes a slight (2×1) distortion, which is calculated and not a measured one.", "The energies here count from a higher, metastable form."], "adsorption_energy_eV": {"r²SCAN+rVV10": -2.21, "rev-vdW-DF2": -2.05, "vdW-DF2": null, "optB88-vdW": -2.1}, "why_null": {"vdW-DF2": "The slab doesn't keep its form in that functional, where atoms of the clean one moved by up to 1.0 Å."}, "agreement": "The 3 functionals agree on the sign. They span 0.16 eV, or 7% of r²SCAN+rVV10's value.", "in_r²SCAN+rVV10": {"geometry": {"about": "A bond here is a distance within 0.4 Å of the sum of two covalent radii, or 0.3 Å with H.", "binding": "1 of its O is bonded to 1 Ti of the surface; 1 of its O is bonded to 1 Si and 1 Ti of the surface; 1 of its C is bonded to 1 Si of the surface. Within the slab 2 Si–Si bonds opened and 2 Si–Si bonds formed.", "bonds_to_the_surface": {"adsorbate O (which had bonds to 1 C and 1 H) to surface Ti": {"ang": [2.14], "bond_index_ICOBI": [0.31]}, "adsorbate O (which had bonds to 1 C) to surface Si": {"ang": [1.82], "bond_index_ICOBI": [0.52]}, "adsorbate O (which had bonds to 1 C) to surface Ti": {"ang": [2.32], "bond_index_ICOBI": [0.24]}, "adsorbate C (which had bonds to 1 C and 2 O) to surface Si": {"ang": [1.99], "bond_index_ICOBI": [0.69]}}, "height_of_its_lowest_O_over_the_outermost_Si_and_Ti_ang": 1.52, "its_most_changed_bonds_free_and_adsorbed_ang": {"C–O": [[1.204, 1.42], [1.356, 1.479]], "C–C": [[1.502, 1.519], [1.517, 1.521]]}, "largest_move_in_the_slab_but_for_H_ang": {"Si": 0.37}, "shortest_distance_to_its_periodic_images_ang": 8.13}, "parts_of_the_energy_eV": {"straining_the_slab": 0.21, "straining_the_adsorbate": 3.78, "joining_the_two_in_those_shapes": -6.2}, "rVV10's_term_within_the_whole_eV": -0.4, "bader_charges_e": {"net_on_the_adsorbate's_atoms": -1.54, "at_its_closest_bonds_before_and_after": {"adsorbate O (which had bonds to 1 C and 1 H)": [-1.15, -1.16], "adsorbate O (which had bonds to 1 C)": [-1.23, -1.37], "surface Ti": [1.23, 1.34], "adsorbate C (which had bonds to 1 C and 2 O)": [1.63, 0.33]}}, "dipole_of_the_free_adsorbate_debye": 1.65, "work_function_clean_and_covered_eV": [3.84, 3.47], "d_band_centre_of_the_clean_site_from_the_fermi_level_eV": {"Ti": 0.96}, "other_relaxed_structures": [{"binding": "2 of its O are each bonded to 1 Ti of the surface; 1 of its C is bonded to 1 Si of the surface.", "closest_bonds": ["adsorbate O (which had bonds to 1 C) to surface Ti, 1.97 Å", "adsorbate O (which had bonds to 1 C and 1 H) to surface Ti, 2.15 Å"], "energy_from_the_same_zero_eV": -2.07}], "structure": {"about": "In Å, from the slab's nearest atom, with z along the outward normal.", "cell_ang": [[12.547, 0.0, 0.0], [-1.763, 12.492, 0.0], [0.0, 0.0, 27.0]], "adsorbate": ["C -2.60 2.02 3.31", "C -1.13 2.39 3.12", "C -0.53 2.01 1.78", "O -0.82 0.65 1.49", "O 0.94 2.13 1.94", "H -2.91 2.24 4.33", "H -3.25 2.59 2.64", "H -2.76 0.96 3.13", "H -0.97 3.46 3.27", "H -0.54 1.88 3.90", "H 1.25 1.48 2.59"], "nearest_atoms_of_the_slab": ["Si 0.00 0.00 0.00", "Si -0.92 2.98 0.09", "Ti 1.85 2.33 0.01", "Ti -2.62 0.64 0.02", "Si -3.41 3.15 -0.08", "Si -1.69 -1.99 -0.02", "Si 2.56 -0.18 -0.06", "Si 0.86 4.95 -0.02", "Si -5.32 1.13 0.00", "Ti -0.41 1.51 -2.06", "Ti 0.98 -2.42 -0.08", "Si -4.51 6.13 -0.07", "Si -7.04 6.23 -0.07", "Si -6.33 -3.23 -0.07"]}}, "as_the_other_functionals_relaxed_it": {"rev-vdW-DF2": {"lattice_longer_by_percent": 0.6, "binding": "1 of its O is bonded to 1 Ti of the surface; 1 of its O is bonded to 1 Si and 1 Ti of the surface; 1 of its C is bonded to 1 Si of the surface.", "bond_from_its_O_to_Ti_ang": 2.15}, "optB88-vdW": {"lattice_longer_by_percent": 1.0, "binding": "1 of its O is bonded to 1 Ti of the surface; 1 of its O is bonded to 1 Si and 1 Ti of the surface; 1 of its C is bonded to 1 Si of the surface. Within the slab 3 Si–Si bonds opened and 3 Si–Si bonds formed.", "bond_from_its_O_to_Ti_ang": 2.16}}, "orbital_levels_from_the_vacuum_eV": {"about": "An empty level within 1.2 eV of the vacuum is left out.", "r²SCAN+rVV10": {"free_adsorbate": {"highest_filled": -6.78}}}, "runs_below": "They are those on the slab with its adsorbate, and any that ran out of memory. The references' had like inputs, and are left out with their warnings. The first steps were stopped after six on purpose, which the DFT code can call a failure.", "run_times": ["relaxations with a learned potential, and not DFT (107 atoms): 48 s on one shared H100.", "search for poses with the learned potential PET-MAD-S 1.6.0 and D3 (107 atoms): 819 s on 16 vCPUs (Intel Xeon).", "r²SCAN+rVV10 first steps from several poses in the DFT code, 3 runs (107 atoms): 950 to 1,589 s each on 8 vCPUs (AMD EPYC, Intel Xeon).", "r²SCAN+rVV10 relaxation (107 atoms): 716 s on 8 vCPUs (AMD EPYC).", "r²SCAN+rVV10 single point, 2 runs (107 atoms): 470 to 485 s each on 16 vCPUs (Intel Xeon).", "rev-vdW-DF2 relaxation (107 atoms): 358 s on 8 vCPUs (AMD EPYC).", "rev-vdW-DF2 single point (107 atoms): 69 s on 16 vCPUs (AMD EPYC).", "vdW-DF2 relaxation (107 atoms): 1,187 s on 8 vCPUs (AMD EPYC).", "vdW-DF2 single point (107 atoms): 133 s on 16 vCPUs (Intel Xeon).", "optB88-vdW relaxation (107 atoms): 361 s on 8 vCPUs (AMD EPYC).", "optB88-vdW single point (107 atoms): 260 s on 16 vCPUs (Intel Xeon)."]}